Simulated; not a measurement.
{"formula": "Mn3Co4Al", "space_group": "I4/mmm", "property": "surface energy and work function", "of": {"face": "(1 1 4)", "termination": "Mn3Co4Al, with Mn3Co4Al at 2.01 Å beneath it as cut"}, "method": {"name": "r²SCAN on a slab", "program": "dft", "known_error": "In our r²SCAN tests on four faces of Fe and Ni, work functions were 0.25 to 1.0 eV too low, and Fe's mean surface energy matched measurement; other magnets' are untested."}, "notes": ["The slab was started in the crystal's magnetic order, and no other was tried at the face.", "The surface stress is rough: in our test on one face of a metal, it went from 0.8 to 1.9 N/m with the mesh and the thickness.", "The moments are sizes, for each element's outermost atoms, however deep those lie. Each is within a sphere whose radius is about 0.4 of its atom's shortest bond, so a change in that bond at the face changes the value by that alone.", "The cut breaks 26.4 Mn–Co (2.43 to 2.47 Å), 13.2 Co–Co (2.78 to 2.83 Å), 8.8 Co–Al (2.47 Å), 8.8 Mn–Al (2.83 to 2.84 Å) and 8.8 Mn–Mn (2.83 to 2.85 Å) bonds per nm², for the two new faces together.", "The slab is bare and stoichiometric. A learned potential (PET-OMat) chose its cut and starting positions, from which r²SCAN relaxed it. A reconstruction may have been missed, and no other thickness was tried.", "The remaining notes are on the crystal's structure and ground state.", "r²SCAN puts the magnetic metals Cr, Fe and Co too low in energy beside many of their compounds, so one that has been made can seem unstable, most of all where that element is among its competing phases.", "r²SCAN can give a metal moments that are too large, or that the real one lacks, and can choose the wrong order.", "r²SCAN's large moments on Mn made several metals' volumes over 5% too large in our tests."], "values": {"surface_energy_J_per_m2": 2.4, "work_function_eV": 4.52, "tensile_surface_stress_averaged_over_directions_N_per_m": -1.0, "outer_atoms_move_out_from_slab_middle_A": {"Co": 0.07, "Mn": -0.04, "Al": -0.08}, "moment_within_spheres_of_topmost_atoms_μB": {"Co": 1.62, "Mn": 3.49}, "their_moment_within_spheres_in_the_crystal_μB": {"Co": 1.02, "Mn": 2.9}}, "structure": {"cell": {"a": 4, "c": 11.385}, "sites": [["Mn", "2a", 0, 0, 0], ["Mn", "4e", 0, 0, 0.2507], ["Co", "8g", 0, 0.5, 0.1279], ["Al", "2b", 0, 0, 0.5]], "relaxed_in": "r²SCAN", "starting_structure": "a calculated one from the Alexandria database", "slab": {"atoms": 48, "thickness_A": 12.0, "surface_cell": {"a": 5.66, "b": 8.51, "gamma": 70.6}}}, "ground_state": {"method": "r²SCAN", "program": "dft", "energy_above_hull_meV_per_atom": 45, "magnetic_order": "ferromagnetic"}, "run_times": {"this_property": ["The learned potential PET-OMat, first guess at the structure, which DFT may not use (8 atoms): 9 s on 4 vCPUs (AMD EPYC).", "The learned potential PET-OMat, screening and relaxations of candidate slabs, 3 runs (at most 96 atoms): from 35 s (1 face) to 2.3 min (14 faces) on 16 vCPUs, summing to 3.6 min.", "r²SCAN relaxation in a fixed cell (48 atoms, 49 k-points, spin-polarised, cell with vacuum, 6 steps): 8 s on one H100 GPU.", "r²SCAN single point (48 atoms, 100 k-points, spin-polarised, cell with vacuum): 2.9 min on 16 vCPUs (Intel Xeon).", "r²SCAN single point (8 atoms, 3,300 k-points, spin-polarised): 9 s on one H100 GPU.", "r²SCAN single point, 2 runs (8 atoms, spin-polarised): 2.2 min (3,528 k-points) and 4.5 min (2,352 k-points) on 4 vCPUs.", "r²SCAN relaxation in a fixed cell, 4 runs (spin-polarised, cell with vacuum): from 39 s (16 atoms, 81 k-points, 8 steps) to 9.5 min (48 atoms, 30 k-points, 10 steps) on 16 vCPUs (AMD EPYC), summing to 15 min.", "r²SCAN single point, 6 runs (spin-polarised): from 28 s (16 atoms, 196 k-points, cell with vacuum) to 6.3 min (48 atoms, 63 k-points, cell with vacuum) on 16 vCPUs (AMD EPYC), summing to 15 min.", "Together these used 10 vCPU-hours and 17 s of an H100.", "These runs were for 5 cuts of its faces together."]}}